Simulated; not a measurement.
{"formula": "ZrMn3Zn9", "space_group": "C2/m", "property": "magnetic ground state among collinear orders", "method": {"name": "r²SCAN", "program": "dft", "known_error": "On metals of V to Ni other than oxides and halides in our tests, it told rightly whether a magnet has a net moment or is an antiferromagnet in 82 of 96, made strong magnets' net moments 14% too large on average, and gave moments to 13 of 22 that have no magnetic order. Its competing phases and elements may have used any of our builds. Put on one zero, their energies agreed within 0.13 meV per atom in nine of ten, but about one magnetic run in fifty ended in another state."}, "notes": ["The moments are spins alone, and a site's is that within a sphere whose radius is about 0.4 of its atom's shortest bond.", "A label such as Mn1 counts that element's sites, in the structure's order.", "Plain r²SCAN's moments in the antiferromagnetic metals that we tested were about right where the measured ones are large, but 1 to 2 μB too high where those are about 2 μB or less. Plain r²SCAN also gives moments, small or large, to many metals that have no magnetic order."], "caution": "Some of these results are doubtful; see the notes after them.", "values": {"magnetic_order": "antiferromagnetic", "kind_of_order_is_decided_in_this_method": true, "net_moment_μB_per_formula_unit": 0.0, "site_moments_μB": {"Mn1": [3.62, -3.62], "Mn2": [3.53, -3.53], "Zn1": [0.04, -0.04]}, "list_of_orders": [{"order": "the ground state's order (spins opposed in all of the Mn2–Mn2 pairs at 2.66 Å, none of the Mn1–Mn2 pairs at 4.30 Å and all at 5.02 Å)", "energy_meV_per_magnetic_atom": -151}, {"order": "spins opposed in half of the Mn2–Mn2 pairs at 2.66 Å, 1/4 of the Mn1–Mn2 pairs at 4.30 Å and 1/4 at 5.02 Å", "energy_meV_per_magnetic_atom": -96}, {"order": "spins opposed in none of the Mn2–Mn2 pairs at 2.66 Å, all of the Mn1–Mn2 pairs at 4.30 Å and all at 5.02 Å", "energy_meV_per_magnetic_atom": -88}, {"order": "parallel spins", "energy_meV_per_magnetic_atom": 0}]}, "structure": {"cell": {"a": 5.207, "b": 12.221, "c": 6.606, "beta": 112.49}, "sites": [["Zr", "2a", 0, 0, 0], ["Mn", "2c", 0, 0, 0.5], ["Mn", "4e", 0.25, 0.25, 0], ["Zn", "2d", 0, 0.5, 0.5], ["Zn", "8j", 0.1054, 0.3932, 0.2145], ["Zn", "8j", 0.1659, 0.1731, 0.345]], "relaxed_in": "r²SCAN", "starting_structure": "a calculated one from the Alexandria database"}, "ground_state": {"method": "r²SCAN", "program": "dft", "energy_above_hull_meV_per_atom": 42}, "notes_on_the_results": {"notes": ["By their coarse meshes of k-points, the list's energies can be several meV off.", "Spins are opposed in all of the Mn2–Mn2 pairs at 2.60 Å.", "This is the lowest state found from 12 collinear starts. The list's distances and energies, per Mn, are from rougher runs with fewer k-points, on the structure relaxed from parallel spins. With the two compared states relaxed and with the full k-points, this state lies 164 meV per Mn below parallel spins. The list leaves out further states, from −67 up."]}}